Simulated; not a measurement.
{"formula": "FeAsP", "space_group": "P2_1/c", "property": "refractive index and optical absorption", "method": {"name": "r²SCAN by independent particles, moved to HSE06's gap, without excitons, local fields, phonons or spin–orbit coupling", "program": "dft"}, "notes": ["The onsets share the error of HSE06's gap. In our tests on eight compounds of Cr, Fe, Co or Ni without moments, HSE06's gap was always wider than the measured one, by 0.5 to 2.3 eV, about as much as it lay above plain r²SCAN's.", "Coordinates of k are in the reciprocal axes of the conventional cell.", "The remaining notes are on the crystal's structure and ground state.", "r²SCAN puts the magnetic metals Cr, Fe and Co too low in energy beside many of their compounds, so one that has been made can seem unstable, most of all where that element is among its competing phases."], "caution": "Some of these results are doubtful; see the notes after them.", "structure": {"cell": {"a": 5.595, "b": 5.799, "c": 5.807, "beta": 118.77}, "sites": [["Fe", "4e", 0.2399, 0.0064, 0.4917], ["As", "4e", 0.3353, 0.6311, 0.6659], ["P", "4e", 0.1592, 0.1372, 0.8147]], "relaxed_in": "r²SCAN", "starting_structure": "a calculated one from the Alexandria database"}, "values": {"refractive_index_at_long_wavelengths": 3.95, "electronic_permittivity": 15.6, "refractive_index_at_589_nm": 4.79, "refractive_index_at_589_nm_by_polarisation": {"at 6° from a": 4.44, "nearly perpendicular to the ab plane": 4.67, "along b": 5.24}, "birefringence_at_long_wavelengths": 0.264, "birefringence_at_589_nm": 0.793, "abbe_number": null, "onset_of_direct_absorption_at_1_per_μm_eV": 1.86, "onset_above_band_gap_eV": 0.46, "onset_of_direct_absorption_at_10_per_μm_eV": 2.15, "direct_absorption_at_589_nm_per_μm": 6.8, "efficiency_of_an_ideal_solar_cell_0.5_μm_thick_by_direct_absorption_percent": 17.8}, "ground_state": {"method": "r²SCAN", "program": "dft", "energy_above_hull_meV_per_atom": 33, "magnetic_order": "none"}, "notes_on_the_results": {"notes": ["The shift to HSE06's gap, of 1.08 eV, is probably set by d or f levels. It would then be false for the other transitions, and this spectrum far from the real one.", "Every transition is moved up by 1.08 eV, which makes the least direct gap 1.85 eV, as in HSE06. The band gap in HSE06 is 1.39 eV, and without phonons nothing is absorbed between the two.", "The transition across r²SCAN's least direct gap, at a point near k = (0.54, 0.24, −0.27), is weak: its Kane energy 2|p|²/m is 0.08 eV, as a mean over polarisations. The first transition at that point whose mean Kane energy is 1 eV or more lies 1.77 eV higher.", "Some polarisation reaches 1 per μm at 1.85 eV, and at 2.12 eV all of them do, a spread of 0.26 eV. The first polarisation lies along b and the last perpendicular to the ab plane, 90° apart.", "Up to 9 eV, the mean ε₂, smoothed, has a peak of 33 at 4.6 eV.", "Light of 589 nm lies above the direct gap, so the index there is the real part of a complex one, which we haven't tested and which can change fast with the wavelength. The mean index doesn't rise from 656 nm to 486, where it is 4.63 and 4.50, so it has no Abbe number.", "Sunlight (AM1.5G) offers 33.1 mA/cm² above the band gap of 1.39 eV, of which a film 500 nm thick on a mirror, with no reflection at its front, absorbs 17.9 by direct transitions. With only the radiative loss of a perfect absorber with that gap, a film's efficiency would be 17.8%. With so indirect a gap a real film also absorbs with a phonon's help, as silicon does, and could be far more efficient. That is as uncertain as the absorption near the edge.", "The shift exceeds the gap that it corrects, so the strength of the absorption near the edge is uncertain.", "If this gap lies between the filled and the empty d levels of Fe, HSE06 may overstate it, since in pyrite it sets such levels over 1 eV farther apart than GW does (Zhang and Jiang, 2021, Front. Chem. 9, 747972). The onsets would then be too high, and the index too low.", "The remaining notes are on the crystal's structure and ground state.", "At its size, the gap in r²SCAN is typically 20 to 40% too narrow, by our tests, and can be under half the real one."], "on_the_method": {"known_error": "In our test on pyrite, in which so large a shift was set by d levels, this method put the edge of absorption over 1 eV too high."}}, "run_times": {"this_property": ["HSE06 single point with band energies (12 atoms, 90 k-points, bands at 11 k-points): 26 s on 16 vCPUs (AMD EPYC).", "r²SCAN single point with independent-particle optics, 2 runs (12 atoms, 192 k-points): 35 s (1 k-point for the optics, 36 empty bands) and 26 min (57 empty bands) on 4 vCPUs (AMD EPYC).", "Together these used 1.9 vCPU-hours."]}}